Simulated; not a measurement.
{"formula": "BaMnP2Se8", "space_group": "P-3", "property": "electric field gradients and quadrupole couplings", "method": {"name": "r²SCAN+rVV10", "program": "dft", "known_error": "In our tests on 74 crystals, none a known magnet or with a U, 83 quadrupole couplings lay typically 10% from the measured ones, but small ones can be far off, and in four salts with nearly degenerate d orbitals Fe's Mössbauer splittings were mostly 1.6 to 3 times too large."}, "notes": ["The gradients are for atoms at rest. Vzz is the tensor's principal value of largest size. A coupling is the size of eQVzz/h, for the isotope's tabulated quadrupole moment Q (Stone, IAEA, INDC(NDS)-0833, 2021). A site's number counts its element's sites in the structure's order.", "The gradients are those of the magnetic state, whose order, uneven filling of the orbitals or slight distortion can give a site a gradient or an asymmetry that the structure's symmetry forbids. Where it makes a site's atoms differ, the largest is given. An NQR line leaves out the hyperfine field of that order, which would split it.", "The remaining notes are on the crystal's structure and ground state.", "r²SCAN+rVV10 can give a metal moments that are too large, or that the real one lacks, and can choose the wrong order."], "caution": "Some of these results are doubtful; see the notes after them.", "structure": {"cell": {"a": 6.172, "c": 8.914}, "sites": [["Ba", "1a", 0, 0, 0], ["Mn", "1b", 0, 0, 0.5], ["P", "2d", "1/3", "2/3", 0.2666], ["Se", "2d", "1/3", "2/3", 0.0244], ["Se", "6g", 0.0184, 0.3299, 0.6697]], "relaxed_in": "r²SCAN+rVV10", "starting_structure": "a calculated one from the Alexandria database"}, "values": {"sites": {"Ba": {"Vzz_1e21_V_per_m2": 0.3, "asymmetry": 0.0, "isotope": "137Ba", "quadrupole_coupling_size_MHz": 1.7, "highest_NQR_line_MHz": 0.851}, "Mn": {"Vzz_1e21_V_per_m2": -0.68, "asymmetry": 0.0, "Vzz_axis": "along c", "isotope": "55Mn", "quadrupole_coupling_size_MHz": 5.39, "highest_NQR_line_MHz": 1.62}, "P": {"Vzz_1e21_V_per_m2": -1.8, "asymmetry": 0.0}, "Se1": {"Vzz_1e21_V_per_m2": 45.3, "asymmetry": 0.0}, "Se2": {"Vzz_1e21_V_per_m2": 41.0, "asymmetry": 0.72}}}, "ground_state": {"method": "r²SCAN+rVV10", "program": "dft", "energy_above_hull_meV_per_atom": 104, "magnetic_order": "ferromagnetic", "kind_of_order_is_decided_in_this_method": false}, "notes_on_the_results": {"notes": ["By Löwdin's projections, Mn's d orbitals hold 5.46 electrons, and dxy + dx²−y² − (dxz + dyz)/2 − dz² is −0.01, with z along the axis of Vzz. These counts move charge from anions to cations, so they compare only between sites with like neighbours, and to about 0.03 electron. A positive imbalance makes Vzz more positive, but uneven p orbitals, which aren't counted, often outweigh it.", "At Ba, P, Se1 and Se2, a coarser mesh of k-points may change the gradient by up to a quarter, or by 0.04 × 10²¹ V/m² where it is small.", "The remaining notes are on the crystal's structure and ground state.", "The magnetic order is undecided, since the lowest states are too close to rank with confidence.", "The ground state's bands, in r²SCAN+rVV10, touch or overlap only slightly, and that functional can close a real gap."]}, "run_times": {"this_property": ["r²SCAN+rVV10 single point with electric field gradients, 2 runs (12 atoms, spin-polarised): 55 s (384 k-points) and 79 s (648 k-points) on 16 vCPUs (AMD EPYC).", "r²SCAN+rVV10 single point (12 atoms, 384 k-points, spin-polarised): 55 s on 16 vCPUs (AMD EPYC).", "Together these used 50 vCPU-minutes."]}}